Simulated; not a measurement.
{"formula": "CrC", "space_group": "P-6m2", "property": "plasma frequency and Fermi velocity", "method": {"name": "r²SCAN", "program": "The DFT code and BoltzTraP2 26.3.1", "known_error": "In our tests on 28 metals, its plasma frequencies missed the measured ones by 13% in the median and were mostly too high, most of all in the magnets Fe and FeSn, at 1.7 and 2.6 times the measured."}, "notes": ["BoltzTraP2 interpolated the bands from 2052 irreducible k-points. The sums over the Fermi surface are at 300 K, without spin–orbit coupling. The plasma frequency is Drude's, unscreened. All electrons are taken to have one mean free path λ, which isn't calculated. Correlations that make electrons heavier are left out.", "The remaining notes are on the crystal's structure and ground state.", "r²SCAN puts the magnetic metals Cr, Fe and Co too low in energy beside many of their compounds, so one that has been made can seem unstable, most of all where that element is among its competing phases."], "structure": {"cell": {"a": 2.694, "c": 2.604}, "sites": [["Cr", "1a", 0, 0, 0], ["C", "1d", "1/3", "2/3", 0.5]], "relaxed_in": "r²SCAN", "starting_structure": "a calculated one from the Alexandria database"}, "values": {"plasma_frequency_eV": 3.87, "rms_fermi_velocity_1e5_m_per_s": 3.94, "resistivity_times_mean_free_path_1e-16_ohm_m2": 13.7, "lowest_plasma_frequency_eV": 3.64, "highest_plasma_frequency_eV": 4.3, "resistivity_times_mean_free_path_along_best_axis_1e-16_ohm_m2": 11.2, "resistivity_times_mean_free_path_along_worst_axis_1e-16_ohm_m2": 15.4}, "ground_state": {"method": "r²SCAN", "program": "dft", "energy_above_hull_meV_per_atom": 89, "magnetic_order": "none"}, "notes_on_the_results": {"notes": ["The plasma frequency is 3.64 eV in the ab plane and 4.30 along c, with a root mean square of 3.87. On their own k-mesh, these sums have 0.30 states per eV and atom at the Fermi level.", "The resistivity times λ is 15.4 × 10⁻¹⁶ Ω m² in the ab plane and 11.2 along c, with a harmonic mean of 13.7."]}, "run_times": {"this_property": ["r²SCAN single point with band energies, 5 runs (2 atoms, 15×15×15 k-mesh): from 5 s (bands at 320 k-points) to 9 s (bands at 2,052 k-points) on 4 vCPUs (AMD EPYC), summing to 34 s.", "BoltzTraP2, band interpolation and Boltzmann transport, 3 runs (2 atoms, 2 bands): from 5 s (330 irreducible k-points) to 36 s (2,052 irreducible k-points) on 4 vCPUs (AMD EPYC), summing to 51 s.", "Together these used 5.7 vCPU-minutes."]}}